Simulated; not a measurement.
{"formula": "Y3Al5O12", "space_group": "Ia-3d", "property": "the optical frequencies, with the atoms that move in each", "method": {"name": "lattice dynamics at Γ, starting from the crystal as relaxed in PBE", "program": "our DFT code", "run_in": "PBE", "as_run": ["Our DFT code calculated the vibrations at Γ by perturbation theory in PBE, for the relaxed crystal."], "in_general": "The harmonic frequencies at the zone centre of the primitive cell are calculated in the ground state's own method and magnetic order, for a metal or an insulator. They leave out the longitudinal shift, anharmonicity and the rest of the zone, so they can't show that a crystal is stable. Against 15 or more crystals' measurements, r²SCAN's and HSE06's highest frequency was typically 2 or 3% off, more if soft. Our DFT code gives the force constants, or VASP the forces on displaced atoms, from which our own scripts take them. The scripts impose the crystal's symmetry and the acoustic sum rule, and find the modes."}, "notes": ["Our DFT code calculated the vibrations at Γ by perturbation theory in PBE, for the relaxed crystal."], "values": {"lowest_optical_vibration_at_Γ_in_cm⁻¹": 111, "highest_vibration_at_Γ_without_the_longitudinal_shift_in_cm⁻¹": 830}, "structure": {"cell": {"a": 12.109}, "sites": [["Y", "24c", 0.125, 0, 0.25], ["Al", "16a", 0, 0, 0], ["Al", "24d", 0.375, 0, 0.25], ["O", "96h", 0.0302, 0.0504, 0.6492]], "relaxed_in": "PBE", "starting_structure": "a measured one from the Crystallography Open Database"}, "notes_on_the_results": {"notes": ["Optical vibrations at Γ in cm⁻¹, each with the element that has the largest share of its kinetic energy: 111 (×3, 83% Y), 123 (×3, 91% Y), 128 (×3, 93% Y), 131 (×3, 94% Y), 136 (×3, 93% Y), 148 (×3, 57% Y), 153 (×2, 69% Y), 158 (49% Y), 167 (77% Y), 167 (×3, 40% Y), 176 (×3, 74% Y), 199 (×3, 66% Y), 203 (×3, 38% O), 206 (×2, 64% Y), 207 (×3, 40% Y), 209 (×3, 46% Al), 226 (×3, 47% O), 244 (×2, 41% Al), 245 (×3, 49% Y), 246 (×3, 61% O), 247 (60% O), 265 (×3, 63% Al), 268 (×3, 54% O), 272 (×3, 64% O), 275 (×3, 79% O), 283 (×3, 88% O), 291 (×3, 71% O), 294 (×2, 100% O), 302 (56% O), 310 (×3, 47% Al), 310 (87% O), 315 (×3, 57% O), 318 (×2, 76% O), 321 (×2, 54% Al), 334 (×3, 64% O), 345 (100% O), 346 (×2, 89% O), 346 (×3, 85% O), 351 (×3, 65% O), 352 (×3, 54% O), 356 (×3, 76% O), 364 (×3, 93% O), 366 (×3, 80% O), 368 (86% O), 372 (×3, 56% O), 377 (×2, 82% O), 382 (51% Al), 386 (×3, 93% O), 393 (×3, 78% O), 407 (64% O), 411 (×3, 54% O), 411 (×3, 63% O), 412 (×2, 67% O), 418 (×3, 69% O), 419 (63% O), 422 (×2, 51% Al), 426 (×3, 92% O), 431 (×3, 74% Al), 446 (82% Al), 446 (×3, 73% O), 447 (×3, 92% O), 447 (×3, 66% Al), 488 (×3, 90% O), 488 (×3, 53% Al), 492 (67% O), 497 (×2, 90% O), 500 (×2, 83% O), 508 (×2, 81% O), 510 (×3, 93% O), 517 (×3, 96% O), 534 (100% O), 538 (×3, 63% O), 542 (×3, 72% O), 550 (×3, 73% O), 569 (×3, 82% O), 583 (×2, 76% O), 616 (74% O), 651 (×3, 65% O), 663 (×3, 65% O), 663 (×3, 65% O), 668 (×3, 72% O), 682 (×2, 100% O), 690 (×3, 59% O), 693 (×3, 65% O), 696 (×3, 92% O), 718 (×3, 69% O), 721 (×2, 71% O), 725 (×2, 71% O), 725 (×2, 54% O), 726 (99% O), 749 (×3, 82% O), 749 (100% O), 755 (×3, 65% O), 758 (×3, 79% O), 810 (68% O), 822 (×3, 67% O), 830 (59% O). In a polar crystal these are the transverse frequencies.", "Each element's frequency in cm⁻¹, if one of its atoms moved in every primitive cell, all in step, with the other atoms held, as a root mean square over sites and directions: Y 205, Al 469 and O 492. The root mean square of all the frequencies at Γ, with the three acoustic ones as zero, is 455 cm⁻¹."]}, "run_times": {"this_calculation": ["Our DFT code, PBE DFPT Γ-point phonons with their ground state (80 atoms, 3×3×3 k-mesh): 13 min on 16 vCPUs (AMD EPYC)."]}}